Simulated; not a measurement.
{"formula": "Ag3InAl2Se6", "space_group": "I-4", "property": "surface energy and band edges", "of": {"face": "(1 0 5)", "terminations": ["Ag, with AgSe at 0.30 Å beneath it as cut", "InSe, with Se at 0.17 Å beneath it as cut"]}, "method": {"name": "r²SCAN+rVV10 on a slab, with HSE06 for the band edges that are marked so", "program": "dft", "known_error": "In our tests on ten faces, ionisation energies were on average 0.4 eV off in HSE06 and 0.8 in r²SCAN, and up to 1.1 and 1.7 too low (MgO), and seven faces' affinities 0.3 and 0.4 eV off on average, and up to 0.9 and 1.2; the surface energy is untested."}, "notes": ["The band edges are the crystal's own, and leave out the face's states in the gap, which either side may hold.", "The cut breaks 5.2 Ag–Se (2.63 to 2.66 Å), 2.2 Al–Se (2.40 Å) and 1.5 In–Se (2.59 Å) bonds per nm², for the two new faces together.", "The slab's two sides differ, so its energy and stress are their means, and any pair of numbers is in the order of the terminations.", "The slab is bare and stoichiometric. A learned potential (PET-OMat) chose its cut and starting positions, from which r²SCAN+rVV10 relaxed it, with its middle held. A reconstruction may have been missed.", "The remaining notes are on the crystal's structure and ground state.", "r²SCAN+rVV10 puts Cu's and Ag's filled d levels too high, so such a compound's gap is typically 0.6 to 1.1 eV too narrow, and can close."], "caution": "Some of these results are doubtful; see the notes after them.", "values": {"mean_surface_energy_J_per_m2": 0.54, "ionisation_energy_eV": [5.84, 5.9], "electron_affinity_eV": [4.61, 4.67], "ionisation_energy_hse06_eV": [6.2, 6.27], "electron_affinity_hse06_eV": [4.39, 4.46], "filled_surface_states_above_valence_top_eV": 0.32, "mean_tensile_surface_stress_averaged_over_directions_N_per_m": 0.3, "outer_atoms_move_out_from_slab_middle_A": [{"Ag": -0.86}, {"In": -0.8, "Se": -0.06}]}, "structure": {"cell": {"a": 6.024, "c": 33.53}, "sites": [["Ag", "2a", 0, 0, 0], ["Ag", "2c", 0, 0.5, 0.25], ["Ag", "4e", 0, 0, 0.3365], ["Ag", "4f", 0, 0.5, 0.5792], ["In", "4e", 0, 0, 0.166], ["Al", "2b", 0, 0, 0.5], ["Al", "2d", 0, 0.5, 0.75], ["Al", "4f", 0, 0.5, 0.0804], ["Se", "8g", 0.2134, 0.2517, 0.4601], ["Se", "8g", 0.2269, 0.2609, 0.12], ["Se", "8g", 0.2319, 0.2677, 0.7902]], "relaxed_in": "r²SCAN+rVV10", "starting_structure": "a guess, made by putting other elements into another crystal's structure, and relaxing or resizing it with learned potentials", "slab": {"atoms": 120, "thickness_A": 22.4, "surface_cell": {"a": 6.02, "b": 22.74, "gamma": 97.6}}}, "ground_state": {"method": "r²SCAN+rVV10", "program": "dft", "energy_above_hull_meV_per_atom": 1, "magnetic_order": "none"}, "notes_on_the_results": {"notes": ["Relaxing moves Ag atoms by up to 1.4 Å, so the values are of a face that has rearranged, and may no longer end as it was cut.", "Another cut of this face gives 0.54 J/m², as the mean of its two sides."]}, "run_times": {"this_property": ["The learned potential PET-OMat, first guess at the structure, which DFT may not use (24 atoms): 9 s on 4 vCPUs (AMD EPYC).", "The learned potential PET-OMat, screening and relaxations of candidate slabs, 4 runs: from 84 s (at most 128 atoms, 1 face) to 13 min (at most 128 atoms, 13 faces) on 16 vCPUs, summing to 19 min.", "r²SCAN+rVV10 single point, 21 runs: from 20 s (72 atoms, 2 k-points, cell with vacuum) to 4.4 min (120 atoms, 6 k-points, cell with vacuum) on 16 vCPUs, summing to 32 min.", "r²SCAN+rVV10 single point, 2 runs (24 atoms): 93 s (24 k-points) and 2.2 min (36 k-points) on 4 vCPUs (Intel Xeon).", "r²SCAN+rVV10 relaxation in a fixed cell, 10 runs (cell with vacuum): from 60 s (48 atoms, 3 k-points, 5 steps) to 4.5 min (120 atoms, 3 k-points, 7 steps) on 16 vCPUs, summing to 25 min.", "r²SCAN+rVV10 single point with band energies, 5 runs (cell with vacuum): from 3.9 min (72 atoms, 8 k-points, bands at 11 k-points) to 9.4 min (120 atoms, 6 k-points, bands at 17 k-points) on 16 vCPUs (Intel Xeon), summing to 35 min.", "r²SCAN+rVV10 single point with band energies (24 atoms, 25 k-points, bands at 1 k-point): 54 s on 4 vCPUs (Intel Xeon).", "HSE06 single point with band energies (24 atoms, 25 k-points, bands at 1 k-point): 1.7 min on 32 vCPUs (Intel Xeon).", "HSE06 single point, 5 runs (2 k-points, cell with vacuum): from 2.3 min (72 atoms) to 4.9 min (48 atoms) on 16 vCPUs, summing to 18 min.", "Together these used 36 vCPU-hours.", "These runs were for 5 cuts of its faces together."]}}